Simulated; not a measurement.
{"material": "P2₁/c XeF₃(10-1) on P6₃/mmc BN(0001)", "family": "junctions of semiconductors and insulators", "design": {"substrate": "BN", "film": "XeF3", "fit": 1}, "method": "One abrupt interface between two stoichiometric slabs in vacuum, at 0 K, with the film strained to the substrate. Indices are on the axes of each space group's standard setting. Each crystal was relaxed beforehand in r²SCAN+rVV10 in VASP. The learned potential PET-MAD ranked its faces and endings, and with D3 chose the arrangement, and but for magnetic metals and some other magnets set the film's thinning and inner displacements and each slab's far face, which DFT holds as they are. r²SCAN+rVV10 in our DFT code (PAW, 480 eV, dipole correction) relaxed up to 6 Å on each side of the interface, and the same atoms of each slab alone, for up to three pairs of endings. The values are those of the pair with the highest work of separation less the cost of its two cuts, which is the potential's less what the bare slabs gain in DFT. Band edges are those of the unstrained bulk crystals in HSE06, plus any spin–orbit shift from r²SCAN in VASP, lined up by the atoms' potentials in each slab's middle, and followed to the interface along any field there.", "check_against_measurements": {"summary": "The valence offsets were compared with published measurements on 103 pairs, whatever face was measured, and the conduction offsets on 40, many of them derived from measured gaps. They were 0.91 and 0.93 eV off (root mean square). Half of the valence offsets were within 0.38 eV, but 19 missed by over 1 eV, and the worst by 3.9 eV. Sorted afterwards, those with a face that is said to be made neutral by a partly filled plane, or with a warning of a field, did no better than predicting no change, and those with a gap of over 6 eV were about 1.2 eV off. The work and the dipole are unchecked. About a fifth of the library was added after this comparison: most of its magnets, ordered alloys and semimetals, every crystal of over 24 atoms, and those with Pr, Nd or a noble gas.", "properties": {"valence offset": {"bar": "missed, with a mean error in a change of 0.92 eV, against a bar of 0.35 and 1.76 for predicting no change", "least_change_taken_as_resolved": "0.95 eV"}, "conduction offset": {"bar": "missed, with a mean error in a change of 0.70 eV, against a bar of 0.35 and 1.42 for predicting no change", "least_change_taken_as_resolved": "0.95 eV"}}}, "warnings": ["Nothing tests how far the two crystals would react in time, or whether this interface could be grown. Other faces, endings or oxygen contents can give very different values."], "caution": "Some of these results are doubtful; see the notes after them.", "substrate": {"formula": "BN", "space_group": "P6_3/mmc", "lattice_lengths_A": [2.502, 2.502, 6.471], "face": "(0001)", "cells_in_the_ending": 1, "outer_planes_before_relaxing": "BN, BN at 3.2 Å", "on_the_relaxed_bare_face": "each element's outermost atom lies at a depth of 0.0 Å for N and 0.0 Å for B", "hse06_gap_eV": 5.52, "r2scan_rvv10_gap_without_spin_orbit_coupling_eV": 4.72, "spin_orbit_coupling_included": false, "bare_ionisation_energy_eV": 6.64, "bare_electron_affinity_eV": 1.13}, "film": {"formula": "XeF3", "space_group": "P2_1/c", "lattice_lengths_A": [6.26, 7.213, 6.157], "face": "(10-1)", "cells_in_the_ending": 1, "outer_planes_before_relaxing": "F₂, Xe₂F₂ at 1.4 Å, F₂ at 2.3 Å, F₂ at 2.8 Å", "on_the_relaxed_bare_face": "each element's outermost atom lies at a depth of 0.0 Å for F and 1.4 Å for Xe", "note": "The lattice lengths are the unstrained crystal's, and the bare levels the strained film's.", "hse06_gap_eV": 4.23, "r2scan_rvv10_gap_without_spin_orbit_coupling_eV": 3.42, "spin_orbit_coupling_included": true, "bare_ionisation_energy_eV": 9.1, "bare_electron_affinity_eV": 4.87}, "fit": "1 cell of XeF₃(10-1) on 12 of BN(0001), with [010] along [1-210], in 65.1 Å² and 216 atoms; the film is strained by +4.1% and +0.8% in the plane and −1.7% along its normal", "values": {"valence_offset_eV": -2.43, "conduction_offset_eV": -3.71, "work_of_separation_J_per_m2": 0.16, "shortest_distance_across_A": 2.67, "interface_dipole_eV": 0.03, "alignment": "staggered (type II), with the lower conduction edge in XeF₃ and the higher valence edge in BN"}, "standard_errors": {}, "definitions": {"valence_offset_eV": "The film's valence edge less the substrate's.", "conduction_offset_eV": "The film's conduction edge less the substrate's.", "work_of_separation_J_per_m2": "The energy to part the interface into two relaxed slabs, with the film still strained.", "shortest_distance_across_A": "The shortest distance between an atom of the substrate and one of the film.", "interface_dipole_eV": "How far joining raises the film's levels against the substrate's, from where a common vacuum level puts them."}, "search": ["the learned potential PET-MAD, with D3's dispersion, relaxed 32 placings, and has a work of separation of 0.38 J/m² for this one", "BN ends, before relaxing and in one cell of its face, in BN, BN at 3.2 Å", "XeF₃ ends, before relaxing and in one cell of its face, in F₂, Xe₂F₂ at 1.4 Å, F₂ at 2.3 Å, F₂ at 2.8 Å"], "other_endings": [], "bonding": "shortest distance across 2.67 Å (F–B, the film's atom first); contacts within 1.17 times their covalent radii and 0.7 Å of both atoms' shortest: none", "structure": {"cell_A": [[-3.753, -6.501, 0.0], [7.507, -4.334, 0.0], [0.0, 0.0, 53.76]], "symbols": "B N B N B N B N B N B N B N B N B N B N B N B N B N B N B N B N B N B N B N B N B N B N B N B N B N B N B N B N B N B N B N B N B N B N B N B N B N B N B N B N B N B N B N B N B N B N B N B N B N B N B N B N B N B N B N B N B N B N B N B N B N B N B N B N B N B N B N B N B N B N B N B N F F F Xe Xe F F F F F F Xe Xe F F F F F F Xe Xe F F F F F F Xe Xe F F F F F F Xe Xe F F F F F F Xe Xe F F F F F F Xe Xe F F F F F F Xe Xe F F F F F F Xe Xe F F F", "substrate_atoms": 144, "positions_from_the_learned_potential_A": [[-1.23, -5.06, 7.25], [0.02, -5.78, 7.25], [-0.01, -5.79, 10.57], [-1.26, -5.07, 10.57], [-1.25, -5.06, 13.94], [-0.0, -5.78, 13.94], [-0.0, -5.78, 17.18], [-1.25, -5.06, 17.18], [-1.26, -5.07, 20.53], [-0.01, -5.79, 20.54], [-0.05, -5.81, 23.85], [-1.31, -5.09, 23.86], [5.02, -7.22, 7.25], [-1.23, -3.61, 7.25], [-1.26, -3.62, 10.57], [4.99, -7.23, 10.57], [5.0, -7.22, 13.94], [-1.25, -3.61, 13.94], [-1.25, -3.61, 17.18], [5.0, -7.22, 17.18], [5.0, -7.23, 20.54], [-1.26, -3.62, 20.53], [-1.31, -3.64, 23.87], [4.95, -7.25, 23.82], [2.52, -7.22, 7.25], [3.77, -7.95, 7.25], [3.74, -7.96, 10.57], [2.49, -7.23, 10.57], [2.5, -7.22, 13.94], [3.75, -7.95, 13.94], [3.75, -7.95, 17.18], [2.5, -7.22, 17.18], [2.49, -7.23, 20.54], [3.74, -7.95, 20.53], [3.69, -7.98, 23.82], [2.45, -7.25, 23.79], [1.27, -5.06, 7.25], [2.52, -5.78, 7.25], [2.49, -5.79, 10.57], [1.24, -5.07, 10.57], [1.25, -5.06, 13.94], [2.5, -5.78, 13.94], [2.5, -5.78, 17.18], [1.25, -5.06, 17.18], [1.24, -5.07, 20.54], [2.49, -5.79, 20.53], [2.45, -5.81, 23.82], [1.19, -5.09, 23.81], [0.02, -2.89, 7.25], [1.27, -3.61, 7.25], [1.24, -3.62, 10.57], [-0.01, -2.9, 10.57], [-0.0, -2.89, 13.94], [1.25, -3.61, 13.94], [1.25, -3.61, 17.18], [-0.0, -2.89, 17.18], [-0.01, -2.9, 20.54], [1.24, -3.62, 20.54], [1.19, -3.64, 23.88], [-0.06, -2.92, 23.9], [6.27, -5.06, 7.25], [0.02, -1.44, 7.25], [-0.01, -1.45, 10.57], [6.25, -5.07, 10.57], [6.26, -5.06, 13.94], [-0.0, -1.44, 13.94], [-0.0, -1.44, 17.18], [6.26, -5.06, 17.18], [6.25, -5.07, 20.54], [-0.01, -1.46, 20.53], [-0.06, -1.47, 23.93], [6.2, -5.09, 23.9], [3.77, -5.06, 7.25], [5.02, -5.78, 7.25], [5.0, -5.79, 10.57], [3.74, -5.07, 10.57], [3.75, -5.06, 13.94], [5.0, -5.78, 13.94], [5.0, -5.78, 17.18], [3.75, -5.06, 17.18], [3.74, -5.07, 20.54], [4.99, -5.79, 20.54], [4.95, -5.81, 23.87], [3.7, -5.09, 23.82], [2.52, -2.89, 7.25], [3.77, -3.61, 7.25], [3.74, -3.62, 10.57], [2.49, -2.9, 10.57], [2.5, -2.89, 13.94], [3.75, -3.61, 13.94], [3.75, -3.61, 17.18], [2.5, -2.89, 17.18], [2.49, -2.9, 20.54], [3.74, -3.62, 20.53], [3.7, -3.64, 23.88], [2.44, -2.92, 23.9], [-2.49, -7.22, 7.25], [-1.23, -7.95, 7.25], [2.49, -1.45, 10.57], [1.24, -0.73, 10.57], [1.25, -0.72, 13.94], [-1.25, -7.95, 13.94], [-1.25, -7.95, 17.18], [1.25, -0.72, 17.18], [1.24, -0.73, 20.54], [2.49, -1.46, 20.54], [2.45, -1.47, 23.92], [1.19, -0.75, 23.92], [3.77, -9.39, 7.25], [-2.49, -5.78, 7.25], [-2.51, -5.79, 10.57], [3.74, -9.4, 10.57], [3.75, -9.39, 13.94], [-2.5, -5.78, 13.94], [-2.5, -5.78, 17.18], [3.75, -9.39, 17.18], [3.74, -9.4, 20.54], [-2.51, -5.79, 20.53], [-2.56, -5.81, 23.87], [3.7, -9.42, 23.8], [1.27, -9.39, 7.25], [2.52, -10.11, 7.25], [6.25, -3.62, 10.57], [4.99, -2.9, 10.57], [5.0, -2.89, 13.94], [2.5, -10.11, 13.94], [2.5, -10.11, 17.18], [5.0, -2.89, 17.18], [4.99, -2.9, 20.54], [6.25, -3.62, 20.53], [6.2, -3.64, 23.87], [4.95, -2.92, 23.88], [0.02, -7.22, 7.25], [1.27, -7.95, 7.25], [1.24, -7.96, 10.57], [-0.01, -7.23, 10.57], [-0.0, -7.22, 13.94], [1.25, -7.95, 13.94], [1.25, -7.95, 17.18], [-0.0, -7.22, 17.18], [-0.01, -7.23, 20.54], [1.24, -7.96, 20.53], [1.2, -7.97, 23.86], [-0.06, -7.25, 23.88], [4.25, -8.52, 46.51], [2.98, -5.99, 46.43], [0.57, -6.99, 45.12], [3.63, -7.3, 45.09], [-0.08, -5.08, 45.04], [-0.77, -3.18, 44.97], [-2.62, -7.14, 44.41], [5.8, -5.03, 44.35], [4.32, -8.59, 43.75], [3.02, -6.07, 43.66], [1.7, -8.94, 43.08], [-0.25, -0.72, 43.01], [3.48, -2.89, 42.94], [1.51, -3.34, 42.78], [0.24, -6.2, 42.05], [-1.11, -3.73, 41.94], [1.19, -0.7, 41.65], [5.88, -5.14, 41.59], [3.97, -9.09, 40.7], [-0.36, -4.99, 40.6], [3.41, -7.14, 40.6], [2.86, -5.2, 40.51], [0.98, -9.21, 39.85], [1.91, -2.73, 39.75], [0.44, -6.28, 39.33], [-0.98, -3.77, 39.18], [-2.17, -6.63, 38.48], [3.37, -2.83, 38.43], [7.13, -4.97, 38.41], [5.18, -5.49, 38.35], [3.95, -8.32, 37.63], [2.54, -5.84, 37.48], [4.84, -2.85, 37.1], [1.99, -2.93, 37.01], [0.15, -6.88, 36.3], [3.33, -7.12, 36.2], [-0.41, -4.94, 36.2], [-0.96, -2.99, 36.11], [-2.84, -7.01, 35.44], [5.6, -4.86, 35.35], [4.12, -8.41, 34.93], [2.71, -5.9, 34.77], [1.52, -8.76, 34.07], [7.06, -4.96, 34.02], [3.31, -2.77, 34.01], [1.36, -3.28, 33.95], [0.13, -6.12, 33.23], [-1.28, -3.63, 33.08], [1.02, -0.64, 32.7], [5.68, -5.06, 32.61], [3.8, -9.05, 31.91], [-0.51, -4.92, 31.78], [3.21, -7.11, 31.91], [2.63, -5.17, 31.85], [0.79, -9.12, 30.66], [1.7, -2.78, 30.49], [0.24, -6.2, 30.46], [-1.13, -3.73, 30.31], [-2.3, -6.55, 29.56], [3.22, -2.71, 29.21], [6.99, -4.85, 29.49], [5.02, -5.32, 29.34], [3.71, -8.21, 28.99], [2.38, -5.63, 28.98], [0.98, -9.21, 27.88], [1.92, -2.79, 27.68], [-0.11, -6.66, 27.4], [3.03, -6.94, 27.66], [-0.72, -4.73, 27.28], [-1.36, -2.81, 27.02], [3.61, -8.34, 26.33], [2.33, -5.6, 26.32]], "relaxed_positions_A": [[-1.23, -5.06, 7.25], [0.02, -5.78, 7.25], [-0.01, -5.79, 10.57], [-1.26, -5.07, 10.57], [-1.25, -5.06, 13.94], [0.0, -5.78, 13.94], [0.0, -5.78, 17.18], [-1.25, -5.06, 17.18], [-1.26, -5.07, 20.43], [-0.01, -5.79, 20.43], [-0.02, -5.79, 23.69], [-1.27, -5.07, 23.7], [5.02, -7.22, 7.25], [-1.23, -3.61, 7.25], [-1.26, -3.62, 10.57], [4.99, -7.23, 10.57], [5.0, -7.22, 13.94], [-1.25, -3.61, 13.94], [-1.25, -3.61, 17.18], [5.0, -7.22, 17.18], [5.0, -7.24, 20.43], [-1.26, -3.62, 20.43], [-1.28, -3.62, 23.7], [4.98, -7.24, 23.68], [2.52, -7.22, 7.25], [3.77, -7.95, 7.25], [3.74, -7.96, 10.57], [2.49, -7.23, 10.57], [2.5, -7.22, 13.94], [3.75, -7.95, 13.94], [3.75, -7.95, 17.18], [2.5, -7.22, 17.18], [2.49, -7.24, 20.42], [3.74, -7.96, 20.42], [3.73, -7.96, 23.66], [2.48, -7.24, 23.65], [1.27, -5.06, 7.25], [2.52, -5.78, 7.25], [2.49, -5.79, 10.57], [1.24, -5.07, 10.57], [1.25, -5.06, 13.94], [2.5, -5.78, 13.94], [2.5, -5.78, 17.18], [1.25, -5.06, 17.18], [1.24, -5.07, 20.43], [2.49, -5.79, 20.42], [2.48, -5.79, 23.67], [1.23, -5.07, 23.68], [0.02, -2.89, 7.25], [1.27, -3.61, 7.25], [1.24, -3.62, 10.57], [-0.01, -2.9, 10.57], [0.0, -2.89, 13.94], [1.25, -3.61, 13.94], [1.25, -3.61, 17.18], [0.0, -2.89, 17.18], [-0.01, -2.9, 20.43], [1.24, -3.62, 20.43], [1.23, -3.63, 23.71], [-0.02, -2.9, 23.72], [6.27, -5.06, 7.25], [0.02, -1.44, 7.25], [-0.01, -1.45, 10.57], [6.25, -5.07, 10.57], [6.26, -5.06, 13.94], [0.0, -1.44, 13.94], [0.0, -1.44, 17.18], [6.26, -5.06, 17.18], [6.25, -5.07, 20.43], [-0.01, -1.46, 20.43], [-0.02, -1.46, 23.72], [6.23, -5.07, 23.7], [3.77, -5.06, 7.25], [5.02, -5.78, 7.25], [5.0, -5.79, 10.57], [3.74, -5.07, 10.57], [3.75, -5.06, 13.94], [5.0, -5.78, 13.94], [5.0, -5.78, 17.18], [3.75, -5.06, 17.18], [3.74, -5.07, 20.42], [5.0, -5.79, 20.43], [4.98, -5.79, 23.68], [3.73, -5.07, 23.67], [2.52, -2.89, 7.25], [3.77, -3.61, 7.25], [3.74, -3.62, 10.57], [2.49, -2.9, 10.57], [2.5, -2.89, 13.94], [3.75, -3.61, 13.94], [3.75, -3.61, 17.18], [2.5, -2.89, 17.18], [2.49, -2.9, 20.43], [3.74, -3.62, 20.43], [3.73, -3.63, 23.69], [2.48, -2.9, 23.72], [-2.49, -7.22, 7.25], [-1.23, -7.95, 7.25], [2.49, -1.45, 10.57], [1.24, -0.73, 10.57], [1.25, -0.72, 13.94], [-1.25, -7.95, 13.94], [-1.25, -7.95, 17.18], [1.25, -0.72, 17.18], [1.24, -0.73, 20.43], [2.49, -1.46, 20.43], [2.48, -1.46, 23.72], [1.23, -0.74, 23.72], [3.77, -9.39, 7.25], [-2.49, -5.78, 7.25], [-2.51, -5.79, 10.57], [3.74, -9.4, 10.57], [3.75, -9.39, 13.94], [-2.5, -5.78, 13.94], [-2.5, -5.78, 17.18], [3.75, -9.39, 17.18], [3.74, -9.4, 20.43], [-2.51, -5.79, 20.43], [-2.53, -5.79, 23.69], [3.73, -9.41, 23.66], [1.27, -9.39, 7.25], [2.52, -10.11, 7.25], [6.25, -3.62, 10.57], [4.99, -2.9, 10.57], [5.0, -2.89, 13.94], [2.5, -10.11, 13.94], [2.5, -10.11, 17.18], [5.0, -2.89, 17.18], [5.0, -2.9, 20.43], [6.25, -3.62, 20.43], [6.23, -3.63, 23.69], [4.98, -2.9, 23.7], [0.02, -7.22, 7.25], [1.27, -7.95, 7.25], [1.24, -7.96, 10.57], [-0.01, -7.23, 10.57], [0.0, -7.22, 13.94], [1.25, -7.95, 13.94], [1.25, -7.95, 17.18], [0.0, -7.22, 17.18], [-0.01, -7.24, 20.43], [1.24, -7.96, 20.42], [1.23, -7.96, 23.68], [-0.02, -7.24, 23.71], [4.19, -8.44, 46.62], [2.93, -5.91, 46.54], [0.52, -6.91, 45.23], [3.58, -7.22, 45.2], [-0.13, -5.0, 45.15], [-0.82, -3.1, 45.08], [-2.67, -7.06, 44.52], [5.75, -4.95, 44.46], [4.27, -8.51, 43.86], [2.97, -5.99, 43.77], [1.65, -8.86, 43.19], [-0.3, -0.64, 43.12], [3.43, -2.81, 43.05], [1.46, -3.26, 42.89], [0.19, -6.11, 42.16], [-1.16, -3.65, 42.05], [1.14, -0.62, 41.76], [5.83, -5.06, 41.7], [3.92, -9.01, 40.81], [-0.41, -4.91, 40.71], [3.36, -7.06, 40.71], [2.81, -5.12, 40.62], [0.93, -9.13, 39.96], [1.86, -2.65, 39.86], [0.39, -6.2, 39.44], [-1.03, -3.69, 39.29], [-2.22, -6.55, 38.59], [3.32, -2.75, 38.54], [7.08, -4.89, 38.52], [5.13, -5.4, 38.46], [3.9, -8.24, 37.74], [2.49, -5.75, 37.59], [4.79, -2.77, 37.21], [1.94, -2.85, 37.12], [0.1, -6.8, 36.41], [3.27, -7.04, 36.31], [-0.46, -4.85, 36.31], [-1.01, -2.91, 36.22], [-2.89, -6.93, 35.55], [5.55, -4.78, 35.46], [4.07, -8.33, 35.04], [2.66, -5.82, 34.88], [1.47, -8.68, 34.18], [7.01, -4.88, 34.13], [3.26, -2.68, 34.12], [1.31, -3.2, 34.06], [0.08, -6.04, 33.34], [-1.33, -3.55, 33.19], [0.97, -0.56, 32.81], [5.63, -4.98, 32.72], [3.77, -8.94, 32.0], [-0.56, -4.84, 31.91], [3.18, -7.01, 31.97], [2.61, -5.08, 31.92], [0.82, -9.11, 30.97], [1.78, -2.59, 30.96], [0.18, -6.11, 30.61], [-1.15, -3.68, 30.45], [-2.36, -6.55, 29.64], [3.19, -2.71, 29.58], [6.95, -4.87, 29.62], [4.99, -5.34, 29.6], [3.68, -8.24, 29.09], [2.36, -5.75, 29.05], [0.85, -9.37, 28.22], [1.8, -2.8, 28.21], [-0.04, -6.77, 27.48], [3.06, -7.0, 27.69], [-0.7, -4.87, 27.42], [-1.35, -2.96, 27.36], [3.67, -8.28, 26.35], [2.46, -5.71, 26.34]], "largest_force_eV_per_A": 0.065}, "notes_on_the_results": {"warnings": ["XeF₃ relaxed to a volume 11% under that of the measured structure from which it started.", "This crystal is an adduct of XeF₂ and XeF₄ molecules, and has no trivalent xenon."]}, "run_times": ["structure search with the learned potential PET-MAD and D3 (216 atoms): 753 s on 16 vCPUs (AMD EPYC).", "r²SCAN+rVV10 potentials and edges of a bulk crystal in our DFT code, 2 runs (4 to 16 atoms): 3 to 9 s each on 16 vCPUs (AMD EPYC).", "HSE06 band edges of a bulk crystal in our DFT code, 2 runs (4 to 16 atoms): 4 to 10 s each on 16 vCPUs (AMD EPYC).", "r²SCAN+rVV10 relaxation of a slab in our DFT code, 3 runs (72 to 216 atoms): 74 to 1,295 s each on 16 vCPUs (Intel Xeon).", "r²SCAN+rVV10 single point of a slab in our DFT code, 3 runs (72 to 216 atoms): 75 to 303 s each on 16 vCPUs (Intel Xeon)."]}